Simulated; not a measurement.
{"formula": "SrTaO2N", "space_group": "Pc", "property": "effective masses", "method": {"name": "r²SCAN without spin–orbit coupling or phonons, as the bare bands' conductivity masses, averaged over each edge's carriers at 300 K", "program": "The DFT code and BoltzTraP2 26.3.1", "known_error": "In our tests against HSE06 with spin–orbit coupling, r²SCAN's mean masses were 8% off for the electrons of 12 semiconductors and 13% off for the holes of nine, which were mostly too light."}, "notes": ["A carrier's mass is the harmonic mean over directions.", "The distance to the next band is the least at one k-point, among the states within 0.1 eV of the edge.", "Spin–orbit coupling on its heavy atoms can change the masses markedly.", "The remaining notes are on the crystal's structure and ground state.", "The gap in r²SCAN is typically 20 to 30% too narrow, by our tests."], "structure": {"cell": {"a": 5.704, "b": 5.686, "c": 9.918, "beta": 125.02}, "sites": [["Sr", "2a", 0, 0.2484, 0], ["Sr", "2a", 0.4968, 0.2577, 0.5016], ["Ta", "2a", 0.2516, 0.247, 0.7593], ["Ta", "2a", 0.7492, 0.2397, 0.2433], ["O", "2a", 0.4336, 0.4894, 0.2137], ["O", "2a", 0.4649, 0.0116, 0.7166], ["O", "2a", 0.9248, 0.2599, 0.4855], ["O", "2a", 0.982, 0.485, 0.7604], ["N", "2a", 0.0066, 0.0117, 0.2575], ["N", "2a", 0.5152, 0.2583, 0.9908]], "relaxed_in": "r²SCAN", "starting_structure": "a calculated one from the Alexandria database"}, "values": {"electron_mass_mₑ": 0.51, "electron_masses_by_direction_mₑ": {"along b": 0.33, "along a": 0.39, "normal to the ab plane": 3.7}, "electron_density_of_states_mass_mₑ": 0.71, "effective_density_of_conduction_states_at_300_K_per_cm3": 1.5e+19, "conduction_bottom_at": "Γ", "distance_to_the_next_conduction_band_eV": 0.05, "hole_mass_mₑ": 1.6, "hole_masses_by_direction_mₑ": {"at 25° from [101]": 0.77, "along b": 2.3, "at 10° from [10−1]": 5.6}, "hole_density_of_states_mass_mₑ": 3.0, "effective_density_of_valence_states_at_300_K_per_cm3": 1.3e+20, "valence_top_at": "Γ", "distance_to_the_next_valence_band_eV": 0.0}, "ground_state": {"method": "r²SCAN", "program": "dft", "energy_above_hull_meV_per_atom": 0, "magnetic_order": "none"}, "run_times": {"this_property": ["r²SCAN single point with band energies, 6 runs (20 atoms, 36 k-points): from 18 s (bands at 292 k-points) to 46 s (bands at 320 k-points) on 16 vCPUs, summing to 3.2 min.", "BoltzTraP2, band interpolation and Boltzmann transport (20 atoms, 8 bands, 743 irreducible k-points): 51 s on 4 vCPUs (AMD EPYC).", "Together these used 55 vCPU-minutes."]}}